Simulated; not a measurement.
{"formula": "Ti3Ga", "space_group": "Pm-3n", "property": "relaxed structure and formation energy", "method": {"name": "r²SCAN", "program": "dft", "known_error": "On alloys and other crystals with few anions or none in our tests, it missed measured formation enthalpies by 0.05 eV per atom and volumes by 1.5% on average. Its competing phases and elements may have used any of our builds. Put on one zero, their energies agreed within 0.13 meV per atom in nine of ten, but about one magnetic run in fifty ended in another state."}, "notes": ["A learned potential took the relaxation's first steps, and DFT finished it. No distortion of lower symmetry was looked for, except any that an order of spins or orbitals brings, so the crystal may be unstable against one.", "The hull is built from a list of measured and predicted phases of these elements, in the same method. Most of those were relaxed by a learned potential and then loosely by DFT, which in a few left the potential's cell as it was.", "In our tests the cohesive energies of 22 transition metals missed by 0.4 eV per atom on average, and a compound carries its elements' errors in proportion.", "The states at the Fermi level are averaged over about 0.1 eV.", "The formation energy is relative to ω-Ti (lower in r²SCAN than its usual form) and α-Ga."], "caution": "Some of these results are doubtful; see the notes after them.", "structure": {"cell": {"a": 5.064}, "sites": [["Ti", "6c", 0.25, 0, 0.5], ["Ga", "2a", 0, 0, 0]], "relaxed_in": "r²SCAN", "before_relaxation": {"source": "a calculated one from the Alexandria database", "space_group": "Pm-3n", "cell": {"a": 5.068}, "sites": [["Ti", "6c", 0.25, 0, 0.5], ["Ga", "2a", 0, 0, 0]]}}, "values": {"formation_energy_eV_per_atom": -0.334, "energy_above_hull_meV_per_atom": 12, "cohesive_energy_eV_per_atom": 4.56, "band_gap_eV": 0.0, "states_at_fermi_level_per_eV_per_atom": 1.15, "unenhanced_sommerfeld_coefficient_mJ_per_K2_per_mol_of_atoms": 2.7, "density_g_per_cm3": 5.46, "volume_Å3_per_atom": 16.23, "magnetic_order": "antiferromagnetic", "kind_of_order_is_decided_in_this_method": false, "net_moment_μB_per_formula_unit": 0.0, "dimensions_of_bonding": 3, "is_polar": false, "nearest_neighbours_Å": {"Ti–Ti": 2.53, "Ti–Ga": 2.83}, "neighbours": {"Ti": "10 Ti (2 at 2.53 and 8 at 3.10 Å) and 4 Ga at 2.83 Å", "Ga": "12 Ti at 2.83 Å [icosahedron]"}, "lowest_mixture_of_other_formulas": [{"formula": "Ti2Ga", "space_group": "P6_3/mmc", "share_of_atoms": 0.75, "formation_energy_eV_per_atom": -0.46, "structure_is_from": "the Materials Project"}, {"formula": "Ti", "share_of_atoms": 0.25}], "energy_above_that_mixture_meV_per_atom": 11}, "measured": ["Measured on Ti3Ga (P63/mmc): volume 16.54 Å³/atom (diffraction)."], "notes_on_the_results": {"notes": ["The crystal lies 12 meV per atom above another structure of this formula, a measured one (COD 1523233) in space group P6_3/mmc. That structure has a formation energy of −0.346 eV per atom and 16.2 Å³ per atom, and is listed with 8 atoms in its primitive cell. On its own mesh of k-points, that structure's gap is zero in r²SCAN.", "The magnetic order is undecided, since the lowest states are too close to rank with confidence. DFT often gives a metal weak moments that the real one lacks, so this one's may not be real."]}, "run_times": {"relaxation_and_ground_state": ["The learned potential PET-MAD, first guess at the structure, which DFT may not use (8 atoms): 13 s on 4 vCPUs (Intel Xeon).", "r²SCAN single point, 11 runs (8 atoms): from 9 s (500 k-points, light settings) to 52 s (500 k-points, spin-polarised, light settings) on 4 vCPUs (Intel Xeon), summing to 5.2 min.", "r²SCAN single point, 5 runs (16 atoms, spin-polarised): from 15 s (250 k-points, light settings) to 40 s (432 k-points) on 16 vCPUs (Intel Xeon), summing to 2.0 min.", "r²SCAN relaxation, 3 runs (spin-polarised): from 12 s (8 atoms, 500 k-points, 6 steps) to 89 s (16 atoms, 432 k-points, 5 steps) on 16 vCPUs (Intel Xeon), summing to 1.9 min.", "r²SCAN single point with band energies (16 atoms, 432 k-points, bands at 108 k-points, spin-polarised): 1.7 min on 16 vCPUs (Intel Xeon).", "Together these used 1.9 vCPU-hours."]}}